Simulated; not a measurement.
{"formula": "CeAm5N6", "space_group": "C2/m", "property": "orbital make-up of the electronic states", "method": {"name": "r²SCAN, with Löwdin's projections of the states", "program": "our DFT code", "known_error": "In our tests on 61 crystals, our DFT code and VASP agreed within 0.05 eV on a centre and 1 point on a share nine times in ten, but another choice of orbitals often changes a share by 10 to 60% of itself, and typically moves a centre by 0.1 eV, or by 0.3 for an early metal's d and 0.7 for a metal's p."}, "notes": ["Our DFT code projects the states on free atoms' orbitals, made orthogonal by Löwdin's method, and our own script averages over energy, so counts and shares are approximate.", "A shell's centre is the mean energy of the middle 80% of its filled states, over all its element's atoms, and its marks are the means around their 10% and 90% points. Its count includes its share of the bonds, so a formally empty shell has one too.", "What a shell has below the lowest energy that is counted, as in the 2s bands of N, O and F, is left out, so its count can be short.", "Energies are from the Fermi level, and states are counted down to −12 eV. A shell may have gaps between its marks, so its centre is a mean and needn't be a level. Weight in a distant band can pull a mark far out, and the centre too.", "In reality the 5f states of Am are much changed by spin–orbit coupling and by correlation, which are left out, so their figures are only a rough guide.", "Densities of states are of both spins, and are converged to about 5%, except beside narrow peaks and in dips. Those at the Fermi level are averaged over about 0.1 eV, so beside a steep edge they take in its tail.", "The rest of the states lies in shells that aren't named, such as most elements' outer s, or in no orbital, as between the atoms. Most metals' empty p shells aren't projected on, so their neighbours' counts and shares take in part of that weight.", "The d shells of Ce and Am are wide enough to take in part of the neighbours' states, so their weight in the filled states and at the Fermi level can be too high.", "These states are calculated without spin–orbit coupling, which would split Ce 4f.", "The remaining notes are on the crystal's structure and ground state.", "Nearly all the compounds of Am from which the hull is built are copies of like elements' compounds, so a missing competing phase is likelier than usual.", "r²SCAN leaves the 4f electron of trivalent Ce at the Fermi level, which can make an insulator a metal. A partly filled 4f shell has several states in r²SCAN, and a calculation can end in one that is up to 0.1 eV per atom above the lowest.", "A partly filled 5f shell has several states in r²SCAN, and a calculation can end in one that is up to 0.1 eV per atom above the lowest, with another gap and another ranking of the magnetic orders. In our tests, r²SCAN's volumes for metals with moments on americium ran from 4 to 15% too large. In our tests against measurement, r²SCAN bound trivalent americium too weakly, by about 0.8 eV for each Am atom, and tetravalent by 0.4. So it can make americium divalent where it really isn't.", "The ground state's moments on americium are the spins alone, without the orbital moments that spin–orbit coupling brings. In trivalent americium, the usual kind, the orbital moment cancels the spin, so americium may really have no moment.", "DFT can miss strong correlation in the 5f bands of americium, so the real states at the Fermi level may be quite different.", "r²SCAN can give a metal moments that are too large, or that the real one lacks, and can choose the wrong order."], "caution": "The crystal's structure or ground state is in some doubt; see the notes after the results.", "values": {"filled_shells": {"Ce 5d": {"electrons_per_atom": 1.6, "centre_eV": -2.77, "lower_mark_eV": -4.2, "upper_mark_eV": -0.9}, "Ce 4f": {"electrons_per_atom": 0.9, "centre_eV": -1.42, "lower_mark_eV": -3.1, "upper_mark_eV": -0.1}, "Am 6d": {"electrons_per_atom": 1.4, "centre_eV": -2.63, "lower_mark_eV": -4.2, "upper_mark_eV": -0.8}, "Am 5f": {"electrons_per_atom": 6.3, "centre_eV": -0.74, "lower_mark_eV": -1.9, "upper_mark_eV": -0.2}, "N 2p": {"electrons_per_atom": 3.8, "centre_eV": -2.72, "lower_mark_eV": -4.0, "upper_mark_eV": -1.7}}, "states_at_the_fermi_level_per_eV_per_atom": 0.7, "mean_states_per_eV_per_atom_in_ranges_from_the_fermi_level": {"−1.5 to 0 eV": 1.77, "−0.3 to 0 eV": 1.4, "0 to 0.3 eV": 0.69, "0 to 1.5 eV": 1.06}, "shares_at_the_fermi_level_percent": {"Am 5f": 73, "Am 6d": 9, "N 2p": 7, "Ce 4f": 7, "Ce 5d": 2, "the rest": 1}, "states_at_the_fermi_level_per_eV_per_atom_of_its_element": {"Ce 5d": 0.17, "Ce 4f": 0.6, "Am 6d": 0.14, "Am 5f": 1.22, "N 2p": 0.1}}, "structure": {"cell": {"a": 6.143, "b": 10.641, "c": 6.15, "beta": 109.39}, "sites": [["Ce", "2a", 0, 0, 0], ["Am", "2d", 0, 0.5, 0.5], ["Am", "4g", 0, 0.3334, 0], ["Am", "4h", 0, 0.1681, 0.5], ["N", "4i", 0.2465, 0, 0.749], ["N", "8j", 0.2476, 0.1661, 0.246]], "relaxed_in": "r²SCAN", "starting_structure": "a guess, made by putting other elements into another crystal's structure, with its cell estimated from like compounds, by learned potentials and a fit to DFT's volumes"}, "ground_state": {"method": "r²SCAN", "program": "our DFT code", "energy_above_hull_meV_per_atom": 3, "magnetic_order": "ferromagnetic"}, "notes_on_the_results": {"notes": ["Within 1.5 eV of the Fermi level the density of states, per eV and atom and averaged over about 0.1 eV, is highest (3.26) at −0.95 eV. It stays above half of that from −1.08 to −0.18 eV. Within 1.5 eV of the Fermi level it is lowest (0.26) at −1.40 eV.", "The remaining notes are on the crystal's structure and ground state.", "Spin–orbit coupling takes the ground state's density of states at the Fermi level from 0.70 to 1.18 per eV per atom. So large a change may come from a sharp peak, and is then unreliable."]}, "run_times": {"this_property": ["Our DFT code, r²SCAN single point with density of states (12 atoms, 294 k-points, 2,028-point k-mesh for the density of states, spin-polarised): 5.7 min on 16 vCPUs (Intel Xeon)."]}}